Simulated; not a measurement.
{"formula": "Ba2Al3Ge", "space_group": "Pmm2", "property": "orbital make-up of the electronic states", "method": {"name": "r²SCAN, with Löwdin's projections of the states", "program": "our DFT code", "known_error": "In our tests on 61 crystals, our DFT code and VASP agreed within 0.05 eV on a centre and 1 point on a share nine times in ten, but another choice of orbitals often changes a share by 10 to 60% of itself, and typically moves a centre by 0.1 eV, or by 0.3 for an early metal's d and 0.7 for a metal's p."}, "notes": ["Our DFT code projects the states on free atoms' orbitals, made orthogonal by Löwdin's method, and our own script averages over energy, so counts and shares are approximate.", "A shell's centre is the mean energy of the middle 80% of its filled states, over all its element's atoms, and its marks are the means around their 10% and 90% points. Its count includes its share of the bonds, so a formally empty shell has one too.", "Energies are from the Fermi level, and states are counted down to −17 eV. A shell may have gaps between its marks, so its centre is a mean and needn't be a level. Weight in a distant band can pull a mark far out, and the centre too.", "Densities of states are of both spins, and are converged to about 5%, except beside narrow peaks and in dips. Those at the Fermi level are averaged over about 0.1 eV, so beside a steep edge they take in its tail.", "The rest of the states lies in shells that aren't named, such as most elements' outer s, or in no orbital, as between the atoms. Most metals' empty p shells aren't projected on, so their neighbours' counts and shares take in part of that weight.", "The empty d shell of Ba is projected on for the shares, and not for the counts.", "The d shell of Ba is wide enough to take in part of the neighbours' states, so its weight at the Fermi level can be too high.", "These states are calculated without spin–orbit coupling, which would split Ba 5p."], "structure": {"cell": {"a": 4.486, "b": 5.196, "c": 7.754}, "sites": [["Ba", "1a", 0, 0, 0], ["Ba", "1c", 0.5, 0, 0.4894], ["Al", "1b", 0, 0.5, 0.3268], ["Al", "1b", 0, 0.5, 0.6645], ["Al", "1d", 0.5, 0.5, 0.83], ["Ge", "1d", 0.5, 0.5, 0.1589]], "relaxed_in": "r²SCAN", "starting_structure": "a calculated one from the Alexandria database"}, "values": {"filled_shells": {"Ba 5p": {"electrons_per_atom": 6.0, "centre_eV": -13.76, "lower_mark_eV": -13.9, "upper_mark_eV": -13.4}, "Al 3p": {"electrons_per_atom": 2.6, "centre_eV": -2.05, "lower_mark_eV": -7.0, "upper_mark_eV": -0.4}, "Ge 4s": {"electrons_per_atom": 1.4, "centre_eV": -8.67, "lower_mark_eV": -9.2, "upper_mark_eV": -5.3}, "Ge 4p": {"electrons_per_atom": 3.4, "centre_eV": -2.34, "lower_mark_eV": -5.3, "upper_mark_eV": -0.9}}, "states_at_the_fermi_level_per_eV_per_atom": 0.49, "mean_states_per_eV_per_atom_in_ranges_from_the_fermi_level": {"−1.5 to 0 eV": 0.59, "−0.3 to 0 eV": 0.49, "0 to 0.3 eV": 0.5, "0 to 1.5 eV": 0.41}, "shares_at_the_fermi_level_percent": {"Ba 5d": 49, "Al 3p": 40, "Ge 4p": 6, "the rest": 5}, "states_at_the_fermi_level_per_eV_per_atom_of_its_element": {"Ba 5d": 0.73, "Al 3p": 0.39, "Ge 4s": 0.014, "Ge 4p": 0.17}}, "ground_state": {"method": "r²SCAN", "program": "our DFT code", "energy_above_hull_meV_per_atom": 28, "magnetic_order": "none"}, "notes_on_the_results": {"notes": ["Within 1.5 eV of the Fermi level the density of states, per eV and atom and averaged over about 0.1 eV, is highest (0.89) at −0.75 eV. It stays above half of that from −2.43 to −0.53 eV, which reaches beyond those 1.5 eV. Within 1.5 eV of the Fermi level it is lowest (0.32) at +1.25 eV."]}, "run_times": {"this_property": ["Our DFT code, r²SCAN single point with density of states, 2 runs (6 atoms, 280 k-points, 1,755-point k-mesh for the density of states): 18 to 25 s each on 16 vCPUs (AMD EPYC).", "Of these, the runs added for the analysis of the shells (methods run: r²SCAN) used 4.8 vCPU-minutes.", "Of these, the runs added for the analysis of the Fermi level (methods run: r²SCAN) used 6.7 vCPU-minutes.", "A calculation may also rest on runs that weren't added for it."]}}